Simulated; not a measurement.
{"formula": "MgHfPt", "space_group": "Pnma", "property": "relaxed structure and formation energy", "method": {"name": "r²SCAN", "program": "dft", "known_error": "On alloys and other crystals with few anions or none in our tests, it missed measured formation enthalpies by 0.05 eV per atom and volumes by 1.5% on average. Its competing phases and elements may have used any of our builds. Put on one zero, their energies agreed within 0.13 meV per atom in nine of ten, but about one magnetic run in fifty ended in another state."}, "notes": ["A learned potential took the relaxation's first steps, and DFT finished it. No distortion of lower symmetry was looked for, except any that an order of spins or orbitals brings, so the crystal may be unstable against one.", "The values with spin–orbit coupling rest on a further run, with no atom moved. All the others leave it out.", "The hull is built from a list of measured and predicted phases of these elements, in the same method. Most of those were relaxed by a learned potential and then loosely by DFT, which in a few left the potential's cell as it was.", "In our tests the cohesive energies of 22 transition metals missed by 0.4 eV per atom on average, and a compound carries its elements' errors in proportion.", "The states at the Fermi level are averaged over about 0.1 eV.", "The formation energy is relative to hcp Mg, hcp Hf and fcc Pt.", "Our list of phases has no other structure of this formula, so none was compared."], "values": {"formation_energy_eV_per_atom": -0.855, "energy_above_hull_meV_per_atom": 0, "cohesive_energy_eV_per_atom": 5.44, "band_gap_eV": 0.0, "states_at_fermi_level_per_eV_per_atom": 0.44, "unenhanced_sommerfeld_coefficient_mJ_per_K2_per_mol_of_atoms": 1.04, "density_g_per_cm3": 11.71, "volume_Å3_per_atom": 18.81, "magnetic_order": "none", "formation_energy_with_spin_orbit_eV_per_atom": -0.853, "band_gap_with_spin_orbit_eV": 0.0, "states_at_fermi_level_with_spin_orbit_per_eV_per_atom": 0.43, "dimensions_of_bonding": 3, "is_polar": false, "nearest_neighbours_Å": {"Hf–Pt": 2.63, "Mg–Pt": 2.8}, "neighbours": {"Mg": "5 Pt (1 at 2.80, 2 at 2.98 and 2 at 3.18 Å), 2 Mg at 3.03 Å and 6 Hf at 3.09 to 3.16 Å", "Hf": "5 Pt (4 at 2.63 to 2.75 and 1 at 3.32 Å), 6 Mg at 3.09 to 3.16 Å and 2 Hf at 3.46 Å", "Pt": "5 Hf (4 at 2.63 to 2.75 and 1 at 3.32 Å) and 5 Mg (1 at 2.80, 2 at 2.98 and 2 at 3.18 Å)"}, "shortest_distances_of_other_pairs_Å": {"Pt–Pt": 3.95}, "lowest_mixture_of_other_formulas": [{"formula": "Mg2Hf3Pt3", "space_group": "P6_3/mcm", "share_of_atoms": 0.889, "formation_energy_eV_per_atom": -0.954, "structure_is_by_analogy": true}, {"formula": "Mg", "share_of_atoms": 0.111}], "energy_above_that_mixture_meV_per_atom": -7}, "structure": {"cell": {"a": 5.951, "b": 4.636, "c": 8.181}, "sites": [["Mg", "4c", 0.0163, 0.25, 0.2149], ["Hf", "4c", 0.1842, 0.25, 0.5818], ["Pt", "4c", 0.2415, 0.25, 0.9147]], "relaxed_in": "r²SCAN", "before_relaxation": {"source": "a guess, made by putting other elements into another crystal's structure, and relaxing or resizing it with learned potentials", "space_group": "Pnma", "cell": {"a": 5.959, "b": 4.648, "c": 8.096}, "sites": [["Mg", "4c", 0.0131, 0.25, 0.2144], ["Hf", "4c", 0.1822, 0.25, 0.5844], ["Pt", "4c", 0.2388, 0.25, 0.918]]}}, "notes_on_the_results": {"notes": ["The relaxed crystal is itself among the listed phases, one built by analogy with a form of CaPtGa.", "No lower state came from starting with parallel or opposed spins."]}, "run_times": {"relaxation_and_ground_state": ["The learned potential PET-MAD, first guess at the structure, which DFT may not use (12 atoms): 7 s on 4 vCPUs (Intel Xeon).", "r²SCAN single point, 9 runs (12 atoms): from 15 s (144 k-points, light settings) to 43 s (144 k-points, spin-polarised, light settings) on 4 vCPUs (AMD EPYC), summing to 4.2 min.", "r²SCAN single point, 3 runs (spin-polarised, light settings): from 13 s (12 atoms, 144 k-points) to 29 s (24 atoms, 72 k-points) on 16 vCPUs (AMD EPYC), summing to 64 s.", "r²SCAN relaxation (12 atoms, 180 k-points, 7 steps): 16 s on 16 vCPUs (AMD EPYC).", "r²SCAN single point with band energies (12 atoms, 210 k-points, bands at 198 k-points): 17 s on 16 vCPUs (AMD EPYC).", "r²SCAN single point with density of states (12 atoms, 108 k-points, 864-point k-mesh for the density of states): 16 s on 16 vCPUs (AMD EPYC).", "r²SCAN+SOC single point with density of states (12 atoms, 108 k-points, 864-point k-mesh for the density of states): 50 s on 16 vCPUs (AMD EPYC).", "Together these used 61 vCPU-minutes."]}}